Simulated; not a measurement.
{"material": "amorphous Ta₅₄Si₂₅Zr₂₁ oxide", "nominal_atomic_percent": {"O": 69.42, "Si": 7.65, "Ta": 16.51, "Zr": 6.42}, "how_its_cells_were_made": "The learned potential PET-MAD-S 1.6 cooled 6 melts of about 99 atoms (starting temperature 4000 to 4500 K) at 88 to 98 K/ps, with its pressure corrected to DFT's, to 45% of their starting temperature, and then to 300 K in a few ps. VASP, in r²SCAN+rVV10 without spin, then relaxed each glass's atoms and volume at 0 K. Springs kept the hot anions from pairing. So fast a quench leaves more disorder than a real glass has, and the composition may really crystallise or unmix.", "cell": "Number 3 of 6. One cell's values scatter about the glass's.", "atoms_in_the_cell": {"O": 68, "Si": 8, "Ta": 16, "Zr": 6}, "structure": {"method": "A learned potential's quench, last relaxed in r²SCAN+rVV10 by our DFT code.", "cubic_cell_side_angstrom": 11.271, "positions_angstrom": {"O": [[8.43, 1.38, 9.38], [0.18, 4.45, 8.99], [5.02, 0.48, 1.05], [8.52, 8.41, 10.17], [2.69, 8.86, 1.35], [9.81, 6.42, 11.26], [6.05, 9.57, 2.37], [4.52, 4.89, 10.58], [0.72, 7.49, 1.92], [4.02, 6.02, 4.68], [2.81, 3.91, 8.82], [7.14, 3.78, 9.76], [4.0, 6.14, 8.09], [1.93, 3.0, 3.88], [5.15, 3.9, 8.12], [9.73, 4.4, 5.5], [5.09, 3.42, 4.68], [3.93, 8.1, 6.25], [1.57, 7.97, 4.43], [7.23, 9.96, 8.38], [2.21, 3.66, 1.08], [10.17, 9.39, 4.58], [6.87, 6.43, 8.55], [5.77, 7.19, 11.22], [10.61, 7.24, 8.92], [7.54, 5.24, 1.15], [5.7, 9.69, 10.98], [3.59, 10.96, 10.16], [7.84, 2.99, 4.18], [0.13, 1.93, 2.44], [3.07, 2.2, 10.66], [2.95, 3.61, 6.07], [8.28, 10.71, 3.26], [11.22, 2.4, 6.97], [2.42, 1.29, 7.95], [9.85, 11.11, 7.37], [4.98, 1.69, 6.55], [9.04, 4.56, 8.02], [0.67, 5.6, 6.86], [0.68, 2.12, 10.03], [10.05, 4.75, 2.6], [3.74, 6.53, 1.56], [7.64, 0.71, 0.88], [7.15, 4.07, 6.25], [6.05, 6.85, 2.49], [1.8, 5.78, 10.22], [5.93, 1.01, 9.95], [5.99, 0.98, 3.8], [1.18, 0.42, 5.14], [0.83, 10.82, 9.02], [8.88, 3.05, 0.35], [1.91, 5.39, 3.26], [0.92, 9.72, 6.62], [7.75, 5.69, 4.21], [5.94, 3.04, 0.7], [1.23, 11.07, 0.46], [6.17, 7.67, 4.91], [4.3, 4.09, 2.43], [10.2, 9.49, 1.96], [7.49, 1.16, 6.47], [1.15, 10.4, 3.02], [3.95, 8.3, 3.53], [4.77, 8.54, 8.68], [2.15, 7.8, 8.21], [11.16, 8.72, 10.89], [11.25, 4.21, 0.42], [8.33, 8.05, 3.28], [3.14, 1.19, 2.53]], "Si": [[5.07, 11.18, 10.76], [8.22, 4.36, 4.96], [4.55, 7.57, 4.87], [4.14, 4.87, 9.05], [9.22, 9.39, 3.24], [9.95, 7.75, 10.34], [3.73, 7.73, 7.82], [7.1, 7.08, 3.69]], "Ta": [[3.64, 2.61, 7.42], [3.47, 4.26, 4.2], [1.49, 1.09, 3.34], [7.38, 2.16, 10.87], [7.17, 4.68, 8.16], [6.7, 11.27, 2.34], [6.4, 2.16, 5.21], [9.33, 4.82, 0.89], [10.72, 4.15, 7.18], [2.37, 7.21, 2.74], [0.96, 6.37, 8.63], [0.71, 9.34, 1.19], [0.74, 9.57, 4.82], [1.88, 0.57, 10.14], [8.16, 0.21, 7.96], [1.5, 3.76, 10.51]], "Zr": [[4.82, 8.37, 1.32], [0.64, 3.94, 2.39], [6.57, 8.32, 9.59], [0.54, 0.39, 7.24], [4.02, 2.43, 1.16], [5.54, 5.33, 1.02]]}}, "density": {"method": "The volume that VASP's r²SCAN+rVV10 gave after the learned potential's quench.", "known_error": "It was 4% from the measured density (root mean square) in 45 oxide glasses and dense films.", "g_per_cm3": 5.52}, "thermal_conductivity": {"method": "Calculated by the harmonic theory of Allen and Feldman, in r²SCAN+rVV10 without spin, by our plane-wave PAW DFT code. That relaxed the cell's atoms again at its volume, to 0.003 eV/Å, and found its force constants by perturbation theory, at 500 eV and Γ. They were interpolated to 4×4×4 wavevectors, with the long-ranged forces of the Born charges. A mode's diffusivity sums its couplings to the others by the heat flux, and we gave that sum's delta function a Gaussian's standard deviation of 1.2 meV, which is four spacings of the lower half of the modes. The modes have Bose–Einstein statistics, and the structure is frozen at every temperature. Anharmonicity, the long free paths of sound waves, any electrons' heat and a film's interfaces are left out.", "known_error": "It usually reads low, and it failed its check on films. For about 55 bulk oxide glasses at room temperature, it gave a median 0.8 of the measured value, and 0.65 to 1.1 for eight in ten. About a quarter of those were measured as diffusivities, which we multiplied by our own heat capacities. For 19 oxide and nitride films the median was 0.8 too, but that range was 0.5 to 1.6, and it predicted the changes between one laboratory's films no better than assuming none. In–Zn and In–Ga–Zn oxides read 0.45 to 0.75, and no oxide of Hf or Zr could be checked. Other temperatures are nearly unchecked, and the cold values can be much lower still, as Si₃N₄'s was at 100 K.", "at_300_k_w_per_m_k": 0.631, "along_x_y_and_z_at_300_k_w_per_m_k": [0.692, 0.619, 0.582], "by_temperature_w_per_m_k": {"100 K": 0.336, "150 K": 0.45, "200 K": 0.529, "250 K": 0.587, "300 K": 0.631, "400 K": 0.691, "500 K": 0.727, "600 K": 0.751}}, "dielectric_response": {"method": "Perturbation theory in r²SCAN+rVV10 by our DFT code, on a shifted 2×2×2 mesh, with the ions' part from the harmonic modes at Γ. One soft mode can dominate that part in a cell.", "known_error": "These weren't themselves checked against measurements. In 356 oxide cells both constants were a median 2% above those of a method in VASP, whose static constant erred by about 25% against measured oxides. That one was 1.6 to 1.8 times too high for five of nine films with much La or Zr, and only 0.4 to 0.6 of the four highest measured constants, those of Nb₂O₅, SrTa₂O₆, LaLuO₃ and a bismuth borate.", "electronic_dielectric_constant": 3.53, "static_dielectric_constant": 11.6, "mean_born_charges_e": {"O": -2.21, "Si": 3.71, "Ta": 5.59, "Zr": 5.25}}, "run_times": ["r²SCAN+rVV10 relaxation, perturbation theory with a field and Allen–Feldman sums in our DFT code (98 atoms): 369 s on 16 vCPUs (AMD EPYC)."]}